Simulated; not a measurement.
{"formula": "PbGe(PO4)2", "space_group": "C2/c", "property": "Seebeck coefficient against doping and temperature", "of": {"carriers": "holes"}, "method": {"name": "Boltzmann equation at a constant relaxation time, on r²SCAN's bands with spin–orbit coupling", "program": "The DFT code and BoltzTraP2 26.3.1", "known_error": "In our only tests with gaps over 1 eV in r²SCAN, on three oxides and TiCoSb, whose gaps reach 2.2 eV, it fell short of all 14 measured coefficients, typically by a third."}, "notes": ["BoltzTraP2 interpolated the bands from 114 k-points that symmetry leaves distinct, and misses further points near the edges by about 1 meV.", "Each mass is that of one parabolic band with as many holes and the same conductivity or Seebeck coefficient.", "The values without an axis are for grains of all orientations side by side. In so low a symmetry the axes are the conductivity's principal ones, which are found anew at each doping and temperature.", "While one sign of carrier conducts, the coefficient depends on how the relaxation time changes with energy, and not on its length. The second set of values has scattering in proportion to the density of states, which in doped crystals missed measurements by more, nearly always falling short, and sometimes had the wrong sign.", "The highest power factor is sought among the dopings of 10¹⁷ to 10²¹ per cm³ that give the coefficient the carriers' own sign, and leave the Fermi level within 0.5 eV of the gap.", "Doping only moves the Fermi level in the static crystal's bands, which is crude at 10²¹ per cm³. Phonon drag and polarons are left out, and whether the crystal can be so doped or so heated isn't calculated.", "The remaining notes are on the crystal's structure and ground state.", "The gap in r²SCAN is typically 20 to 30% too narrow, by our tests.", "With spin–orbit coupling a gap in r²SCAN is usually too narrow, so it needn't be nearer the real one than the gap without."], "structure": {"cell": {"a": 16.518, "b": 5.065, "c": 7.979, "beta": 115.11}, "sites": [["Pb", "4e", 0, 0.673, 0.25], ["Ge", "4c", 0.25, 0.25, 0], ["P", "8f", 0.1494, 0.2395, 0.2649], ["O", "8f", 0.0554, 0.2852, 0.1173], ["O", "8f", 0.1515, 0.0272, 0.8641], ["O", "8f", 0.1694, 0.4643, 0.4105], ["O", "8f", 0.2234, 0.2309, 0.1996]], "relaxed_in": "r²SCAN", "starting_structure": "a calculated one from the Materials Cloud three-dimensional crystals database, as copied in the data set Massive Atomic Diversity"}, "values": {"net_doping_per_cm3": [1e+18, 1e+19, 1e+20, 1e+21], "seebeck_coefficient_microvolt_per_K": {"300 K": [600, 402, 213, 73], "600 K": [698, 500, 304, 128], "900 K": [752, 554, 356, 169]}, "seebeck_coefficient_with_scattering_by_density_of_states_microvolt_per_K": {"300 K": [537, 340, 153, 2], "600 K": [629, 431, 236, 61], "900 K": [688, 490, 293, 108]}, "seebeck_coefficient_by_axis_microvolt_per_K": {"best conducting": {"300 K": [607, 409, 220, 80], "600 K": [704, 506, 310, 130], "900 K": [750, 552, 354, 163]}, "second": {"300 K": [580, 383, 190, 91], "600 K": [667, 469, 273, 144], "900 K": [742, 544, 348, 179]}, "third": {"300 K": [612, 415, 227, 30], "600 K": [718, 520, 324, 102], "900 K": [766, 568, 371, 176]}}, "conductivity_over_relaxation_time_1e18_per_ohm_m_s": {"300 K": [0.012, 0.12, 1.2, 8.4], "600 K": [0.0086, 0.085, 0.83, 6.4], "900 K": [0.0061, 0.061, 0.6, 5.0]}, "conductivity_over_relaxation_time_by_axis_1e18_per_ohm_m_s": {"best conducting": {"300 K": [0.02, 0.2, 2.0, 15], "600 K": [0.015, 0.15, 1.4, 12], "900 K": [0.011, 0.11, 1.0, 8.8]}, "second": {"300 K": [0.011, 0.11, 1.0, 5.1], "600 K": [0.006, 0.06, 0.57, 4.0], "900 K": [0.0039, 0.039, 0.37, 3.2]}, "third": {"300 K": [0.0061, 0.06, 0.6, 4.9], "600 K": [0.0049, 0.048, 0.48, 3.5], "900 K": [0.0038, 0.038, 0.37, 2.9]}}, "fermi_level_below_the_valence_band_top_eV": {"300 K": [-0.12, -0.06, 0.01, 0.12], "600 K": [-0.3, -0.18, -0.06, 0.09], "900 K": [-0.52, -0.34, -0.16, 0.04]}, "conductivity_mass_in_electron_masses": {"300 K": [2.3, 2.3, 2.4, 3.3], "600 K": [3.3, 3.3, 3.4, 4.4], "900 K": [4.6, 4.6, 4.7, 5.7]}, "seebeck_mass_in_electron_masses": {"300 K": [2.3, 2.3, 2.3, 2.5], "600 K": [2.4, 2.4, 2.4, 2.4], "900 K": [2.5, 2.5, 2.5, 2.4]}, "highest_power_factor_over_relaxation_time_1e10_W_per_m_K2_s": {"300 K": 6.1, "600 K": 11, "900 K": 14}, "doping_at_that_power_factor_per_cm3": {"300 K": 3e+20, "600 K": 5e+20, "900 K": 8e+20}, "seebeck_coefficient_at_that_power_factor_microvolt_per_K": {"300 K": 147, "600 K": 174, "900 K": 183}, "gap_of_these_bands_eV": 4.44}, "ground_state": {"method": "r²SCAN", "program": "dft", "energy_above_hull_meV_per_atom": 0, "magnetic_order": "none"}, "notes_on_the_results": {"notes": ["The bands have a gap of 4.44 eV, against a gap of 4.89 eV without spin–orbit coupling.", "Within 0.3 eV of their top, the valence bands have maxima at the zone-boundary point k = (1, 0, 0) (one valley). Here k is in the reciprocal axes of the conventional cell. Valleys with a barrier of under 15 meV between them count as one."]}, "run_times": {"this_property": ["r²SCAN+SOC single point with band energies, 2 runs (24 atoms, 36 k-points): 34 s (bands at 40 k-points) and 74 s (bands at 98 k-points) on 16 vCPUs (AMD EPYC).", "BoltzTraP2, band interpolation and Boltzmann transport (24 atoms, 14 bands, 114 irreducible k-points): 5 s on 4 vCPUs (AMD EPYC).", "BoltzTraP2, band interpolation and search for valleys (24 atoms, 14 bands, 114 irreducible k-points): 3 s on 4 vCPUs (AMD EPYC).", "Together these used 29 vCPU-minutes."]}}